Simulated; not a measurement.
{"formula": "Ta2Nb5Ir", "space_group": "I4/mmm", "property": "Mössbauer parameters", "of": {"nucleus": "193Ir"}, "method": {"name": "r²SCAN", "program": "dft", "known_error": "These runs use's own PAW data, which differ from the ground state's."}, "notes": ["Spin–orbit coupling is left out, which can move the gradients at and beside Ta and Ir. In our tests it moved some heavy elements' by next to nothing, and Bi's in Bi₂Se₃ by over half."], "values": {"sites": {"Ir": {"isomer_shift_mm_per_s": 1.44, "quadrupole_splitting_mm_per_s": 1.39, "Vzz_1e21_V_per_m2": 9.0, "asymmetry": 0, "Vzz_axis": "along c"}}}, "structure": {"cell": {"a": 4.595, "c": 13.155}, "sites": [["Ta", "4e", 0, 0, 0.2468], ["Nb", "2a", 0, 0, 0], ["Nb", "8g", 0, 0.5, 0.1228], ["Ir", "2b", 0, 0, 0.5]], "relaxed_in": "r²SCAN", "starting_structure": "a calculated one from the Alexandria database"}, "ground_state": {"method": "r²SCAN", "program": "dft", "energy_above_hull_meV_per_atom": 21, "magnetic_order": "none"}, "notes_on_the_results": {"notes": ["The parameters are for atoms at rest. Velocities are for the γ ray of 73 keV. The splitting has the sign of eQVzz, for the ground level's tabulated quadrupole moment Q of +751 mb (Stone, IAEA, INDC(NDS)-0833, 2021).", "By Löwdin's projections in the DFT code, Ir's d orbitals hold 7.79 electrons, and dxy + dx²−y² − (dxz + dyz)/2 − dz² is +0.05, with z along the axis of Vzz. These counts move charge from anions to cations, so they compare only between sites with like neighbours, and to about 0.03 electron. A positive imbalance makes Vzz more positive, but uneven p orbitals, which aren't counted, often outweigh it.", "The isomer shift is against Ir metal, from the density at the nucleus by a straight line that is fitted to the measured shifts of 7 sites. So few sites make the known error itself unsure, and five of them are complex ions, which we calculated in salts of our own choice."]}, "run_times": {"this_property": ["r²SCAN single point with electric field gradients (8 atoms, 3,087 k-points): 2.4 min on 4 vCPUs (Intel Xeon).", "r²SCAN single point with electric field gradients on a coarser k-mesh as a check (8 atoms, 1,600 k-points): 1.9 min on 4 vCPUs (Intel Xeon).", "r²SCAN single point (8 atoms, 800 k-points): 18 s on 4 vCPUs (AMD EPYC).", "Together these used 18 vCPU-minutes."]}}